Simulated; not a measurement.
{"formula": "CaS2O7", "space_group": "P-1", "property": "Seebeck coefficient against doping and temperature", "of": {"carriers": "electrons"}, "method": {"name": "Boltzmann equation at a constant relaxation time, on HSE06's bands with spin–orbit coupling, as our own script fitted them to its levels and r²SCAN's", "program": "The DFT code and BoltzTraP2 26.3.1", "known_error": "In our only tests with gaps over 1 eV in r²SCAN, on three oxides and TiCoSb, whose gaps reach 2.2 eV, it fell short of all 14 measured coefficients, typically by a third. Our checks add no k-points between the lines that a note describes, so a value can occasionally be off by several times what they show, above all where many bands cross near an edge, as in a supercell."}, "notes": ["Each mass is that of one parabolic band with as many electrons and the same conductivity or Seebeck coefficient.", "The values without an axis are for grains of all orientations side by side. In so low a symmetry the axes are the conductivity's principal ones, which are found anew at each doping and temperature.", "While one sign of carrier conducts, the coefficient depends on how the relaxation time changes with energy, and not on its length. The second set of values has scattering in proportion to the density of states, which in doped crystals missed measurements by more, nearly always falling short, and sometimes had the wrong sign.", "The highest power factor is sought among the dopings of 10¹⁷ to 10²¹ per cm³ that give the coefficient the carriers' own sign, and leave the Fermi level within 0.5 eV of the gap.", "Doping only moves the Fermi level in the static crystal's bands, which is crude at 10²¹ per cm³. Phonon drag and polarons are left out, and whether the crystal can be so doped or so heated isn't calculated.", "The remaining notes are on the crystal's structure and ground state.", "The gap in r²SCAN is typically 20 to 30% too narrow, by our tests."], "structure": {"cell": {"a": 5.326, "b": 7.435, "c": 9.003, "alpha": 92.86, "beta": 96.16, "gamma": 107.71}, "sites": [["Ca", "1a", 0, 0, 0], ["Ca", "1h", 0.5, 0.5, 0.5], ["S", "2i", 0.0013, 0.3589, 0.7358], ["S", "2i", 0.3476, 0.7396, 0.8136], ["O", "2i", 0.0806, 0.7938, 0.1697], ["O", "2i", 0.1459, 0.8323, 0.8194], ["O", "2i", 0.1517, 0.3217, 0.6198], ["O", "2i", 0.2071, 0.5634, 0.3162], ["O", "2i", 0.2116, 0.5225, 0.8563], ["O", "2i", 0.4251, 0.7237, 0.6654], ["O", "2i", 0.4338, 0.194, 0.0669]], "relaxed_in": "r²SCAN", "starting_structure": "a guess, made by putting other elements into another crystal's structure, and relaxing or resizing it with learned potentials"}, "values": {"net_doping_per_cm3": [1e+18, 1e+19, 1e+20, 1e+21], "seebeck_coefficient_microvolt_per_K": {"300 K": [-435, -242, -85, -20], "600 K": [-525, -328, -148, -36], "900 K": [-578, -381, -192, -51]}, "seebeck_coefficient_with_scattering_by_density_of_states_microvolt_per_K": {"300 K": [-389, -199, -56, -7], "600 K": [-477, -281, -107, -12], "900 K": [-527, -330, -146, -17]}, "seebeck_coefficient_by_axis_microvolt_per_K": {"best conducting": {"300 K": [-435, -242, -85, -22], "600 K": [-526, -329, -148, -42], "900 K": [-580, -382, -195, -59]}, "second": {"300 K": [-434, -241, -84, -17], "600 K": [-524, -328, -147, -34], "900 K": [-577, -380, -191, -51]}, "third": {"300 K": [-434, -241, -84, -18], "600 K": [-524, -328, -147, -28], "900 K": [-577, -380, -191, -38]}}, "conductivity_over_relaxation_time_1e18_per_ohm_m_s": {"300 K": [0.044, 0.44, 4.2, 35], "600 K": [0.043, 0.42, 4.1, 33], "900 K": [0.041, 0.41, 4.0, 32]}, "conductivity_over_relaxation_time_by_axis_1e18_per_ohm_m_s": {"best conducting": {"300 K": [0.053, 0.53, 5.1, 43], "600 K": [0.051, 0.51, 5.0, 43], "900 K": [0.05, 0.5, 4.8, 41]}, "second": {"300 K": [0.04, 0.4, 3.9, 31], "600 K": [0.039, 0.39, 3.8, 30], "900 K": [0.037, 0.37, 3.6, 28]}, "third": {"300 K": [0.039, 0.39, 3.7, 29], "600 K": [0.038, 0.37, 3.6, 28], "900 K": [0.036, 0.36, 3.5, 26]}}, "fermi_level_above_the_conduction_band_bottom_eV": {"300 K": [-0.06, 0.0, 0.12, 0.5], "600 K": [-0.19, -0.06, 0.1, 0.5], "900 K": [-0.33, -0.15, 0.07, 0.49]}, "conductivity_mass_in_electron_masses": {"300 K": [0.64, 0.64, 0.66, 0.82], "600 K": [0.66, 0.66, 0.68, 0.84], "900 K": [0.69, 0.69, 0.71, 0.88]}, "seebeck_mass_in_electron_masses": {"300 K": [0.63, 0.63, 0.64, 0.65], "600 K": [0.64, 0.64, 0.64, 0.6], "900 K": [0.64, 0.64, 0.65, 0.57]}, "highest_power_factor_over_relaxation_time_1e10_W_per_m_K2_s": {"300 K": 3.3, "600 K": 9.0, "900 K": 16}, "doping_at_that_power_factor_per_cm3": {"300 K": 4e+19, "600 K": 1e+20, "900 K": 2e+20}, "seebeck_coefficient_at_that_power_factor_microvolt_per_K": {"300 K": -134, "600 K": -137, "900 K": -141}, "gap_of_these_bands_eV": 7.68}, "ground_state": {"method": "r²SCAN", "program": "dft", "energy_above_hull_meV_per_atom": 0, "magnetic_order": "none"}, "notes_on_the_results": {"notes": ["The bands are r²SCAN's, corrected by a fit to HSE06's own levels at 40 k-points. Near the edges the fit misses a point that is left out of it by about 2 meV, on average.", "The bands have a gap of 7.68 eV, against a gap of 6.53 eV in r²SCAN with spin–orbit coupling.", "Within 0.3 eV of their bottom, the conduction bands have minima at Γ (one valley).", "The sums count the calculated bands' states within 1.2 eV of the band edges, with BoltzTraP2's limit on the Fermi function's argument (fd._FD_XMAX) set to 60. For the second set, our script finds the mean squared velocity at each energy in bins of 0.005 meV, on up to eight randomly shifted k-meshes.", "BoltzTraP2 interpolated the bands from 554 k-points that symmetry leaves distinct, and misses further points near the edges by about 1 meV. The crystal's lattice planes lie up to 8.9 Å apart, so each k-point near a band edge was put on a line of 12 across the zone, at right angles to those planes. As a check, the sums were repeated with lines of half as many, and with a Fourier series that is smoother from one line to the next, each time with other random shifts. That changes the given tables of Seebeck coefficients and conductivities by 3% or less, with a coefficient's size taken as at least 86 μV/K and at most 500."]}, "run_times": {"this_property": ["r²SCAN+SOC single point with band energies, 4 runs (20 atoms, 30 k-points): from 18 s (bands at 10 k-points) to 69 s (bands at 107 k-points) on 16 vCPUs (AMD EPYC), summing to 2.8 min.", "Gaussian-process model of a hybrid's correction to the bands, 3 runs: 1 to 2 s each on 4 vCPUs (AMD EPYC), summing to 4 s.", "HSE06+SOC single point with band energies, 3 runs (20 atoms, 18 k-points, light settings): from 57 s (bands at 9 k-points) to 69 s (bands at 12 k-points) on 32 vCPUs (AMD EPYC), summing to 3.1 min.", "r²SCAN+SOC single point with band energies, 4 runs (20 atoms, 30 k-points, bands at 99 k-points): 71 s to 4.4 min each on 16 vCPUs (Intel Xeon), summing to 10 min.", "BoltzTraP2, band interpolation and Boltzmann transport, 3 runs (20 atoms, 14 bands): from 29 s (554 irreducible k-points) to 35 s (329 irreducible k-points) on 4 vCPUs (AMD EPYC), summing to 96 s.", "BoltzTraP2, band interpolation and search for valleys (20 atoms, 14 bands, 164 irreducible k-points): 6 s on 4 vCPUs (AMD EPYC).", "Together these used 5.2 vCPU-hours."]}}